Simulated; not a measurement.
{"formula": "FeGa2Al6", "space_group": "P-62m", "property": "relaxed structure and formation energy", "method": {"name": "r²SCAN", "program": "dft", "known_error": "On magnetic metals in our tests, it missed measured formation enthalpies by 0.08 eV per atom and volumes by 2% on average. Its competing phases and elements may have used one too. Put on one zero, their energies agreed within 0.13 meV per atom in nine of ten, but about one magnetic run in fifty ended in another state."}, "notes": ["A learned potential took the relaxation's first steps, and DFT finished it. No distortion of lower symmetry was looked for, except any that an order of spins or orbitals brings, so the crystal may be unstable against one.", "The hull is built from a list of measured and predicted phases of these elements, in the same method. Most of those were relaxed by a learned potential and then loosely by DFT, which in a few left the potential's cell as it was.", "In our tests the cohesive energies of 22 transition metals missed by 0.4 eV per atom on average, and a compound carries its elements' errors in proportion.", "The states at the Fermi level are averaged over about 0.1 eV.", "A label such as Al1 counts that element's sites, in the structure's order.", "The formation energy is relative to ferromagnetic bcc Fe, α-Ga and fcc Al.", "Our list of phases has no other structure of this formula, so none was compared.", "r²SCAN puts the magnetic metals Cr, Fe and Co too low in energy beside many of their compounds, so one that has been made can seem unstable, most of all where that element is among its competing phases. In our tests, the formation energies of CoSb, Co₂P, Zr₂Co, HfCo₂, FeGe, FeSi and Cr₃Si lay about 0.1 to 0.2 eV per atom above measured ones, but those of Pt's alloys with Cr or Fe (CrPt₃, FePt, FePt₃ and Fe₃Pt) lay about as far below.", "r²SCAN can give a metal moments that are too large, or that the real one lacks, and can choose the wrong order."], "values": {"formation_energy_eV_per_atom": -0.048, "energy_above_hull_meV_per_atom": 57, "cohesive_energy_eV_per_atom": 3.59, "band_gap_eV": 0.0, "states_at_fermi_level_per_eV_per_atom": 0.23, "unenhanced_sommerfeld_coefficient_mJ_per_K2_per_mol_of_atoms": 0.54, "density_g_per_cm3": 4.27, "volume_Å3_per_atom": 15.43, "magnetic_order": "antiferromagnetic", "kind_of_order_is_decided_in_this_method": true, "net_moment_μB_per_formula_unit": 0.0, "dimensions_of_bonding": 3, "is_polar": false, "nearest_neighbours_Å": {"Fe–Al": 2.43, "Ga–Al": 2.65}, "neighbours": {"Fe": "9 Al (6 at 2.43 and 3 at 2.53 Å) [tricapped trigonal prism]", "Ga": "9 Al (3 at 2.65 and 6 at 2.77 Å) and 2 Ga at 3.27 Å", "Al1": "1 Fe at 2.53 Å, 4 Ga at 2.77 Å and 8 Al (4 at 2.79, 2 at 3.13 and 2 at 3.27 Å)", "Al2": "2 Fe at 2.43 Å, 2 Ga at 2.65 Å and 8 Al (4 at 2.79, 2 at 3.10 and 2 at 3.13 Å)"}, "shortest_distances_of_other_pairs_Å": {"Fe–Fe": 3.27}, "lowest_mixture_of_other_formulas": [{"formula": "Fe4Al13", "space_group": "C2/m", "share_of_atoms": 0.472, "formation_energy_eV_per_atom": -0.221, "structure_is_from": "the Materials Project"}, {"formula": "Al", "share_of_atoms": 0.306}, {"formula": "Ga", "share_of_atoms": 0.222}], "energy_above_that_mixture_meV_per_atom": 57}, "structure": {"cell": {"a": 6.999, "c": 3.274}, "sites": [["Fe", "1a", 0, 0, 0], ["Ga", "2d", "1/3", "2/3", 0.5], ["Al", "3f", 0.362, 0, 0], ["Al", "3g", 0.7439, 0, 0.5]], "relaxed_in": "r²SCAN", "before_relaxation": {"source": "a calculated one from the Alexandria database", "space_group": "P-62m", "cell": {"a": 7.025, "c": 3.356}, "sites": [["Fe", "1a", 0, 0, 0], ["Ga", "2d", "1/3", "2/3", 0.5], ["Al", "3f", 0.3609, 0, 0], ["Al", "3g", 0.7456, 0, 0.5]]}}, "run_times": {"relaxation_and_ground_state": ["The learned potential PET-OMat, first guess at the structure, which DFT may not use (9 atoms): 10 s on 4 vCPUs (AMD EPYC).", "r²SCAN single point, 17 runs: from 5 s (9 atoms, 432 k-points, light settings) to 2.4 min (36 atoms, 108 k-points, spin-polarised, light settings) on 4 vCPUs, summing to 10 min.", "r²SCAN single point (36 atoms, 144 k-points, spin-polarised, light settings): 4 s on one H100 GPU.", "r²SCAN relaxation, 5 runs (spin-polarised): from 26 s (9 atoms, 735 k-points, 4 steps) to 95 s (18 atoms, 165 k-points, 7 steps) on 4 vCPUs, summing to 3.7 min.", "r²SCAN relaxation, 2 runs (18 atoms, spin-polarised): 25 s (165 k-points, 7 steps) and 75 s (360 k-points, 6 steps) on 16 vCPUs.", "r²SCAN single point with band energies (18 atoms, 330 k-points, bands at 167 k-points, spin-polarised): 79 s on 4 vCPUs (AMD EPYC 9R45).", "Together these used 87 vCPU-minutes and 4 s of an H100."]}}